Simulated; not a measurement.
{"material": "amorphous SiO₂/largely crystalline HfO₂ with an oxide layer of 50% In and 50% Ti", "family": "dipole layers between amorphous silica and largely crystalline hafnia", "design": {"dopant": "In", "codopant": "Ti", "share": 50}, "added_cations_1e14_per_cm2": {"In": 3.63, "Ti": 3.63}, "method": "Learned potentials made this structure. NEP89 quenched the two films, and PET-MAD relaxed them, and then, with every mass set to 25 u, melted the middle of the stack at 5000 K, held it at 3200 K for 4.5 ps, cooled it to 1400 K in 9 ps and then to 100 K, and relaxed it. r²SCAN at 500 eV (PAW, Γ point, dipole correction) then relaxed it for up to 12 steps, towards 0.12 eV/Å. Atoms tagged 0 stayed where the potentials put them, and those tagged 2 moved as one body. The undoped stacks' and crystalline oxides' values were calculated beforehand in the DFT code, with the same PAW files. A threshold shift is the vacuum step of a blank, which is the same stack with a layer of HfO₂, less this stack's.", "check_against_measurements": "This method missed its check: for six elements, differences between mean shifts were 0.32 V off, where 0.25 was allowed and predicting no change gives 0.44. That supports a large change's direction, and not its size. The other quantities are unchecked. No measured shift was compared for In. Measured with Ti alone, in other stacks: about +0.25 V for 1 nm of its oxide (Maeng et al., Applied Physics Letters 96, 082905, 2010).", "limits": "There is no silicon channel, gate metal or fixed charge, and the layer was put at the interface by hand. The potentials have no explicit long-range electrostatics. PET-MAD's energies favour large dipoles more than r²SCAN's do, so it probably exaggerates differences between layers. The slab's free faces can set its gap. The melt's height is fixed by an assumed volume for each oxide, which the added thickness mostly repeats.", "note": "This is one small glass. Its step scatters from glass to glass by 0.6 to 1.2 V, depending on the layer, so only the mean of many is a prediction. A state's shares are as the DFT code divides it among the atoms, and another division would give other shares.", "zero_of_the_shifts": "The blank only adds HfO₂ to HfO₂, which should shift nothing, yet its vacuum step lies 0.26 ± 0.05 V from that of the stack with no layer, for an unknown cause. So the zero of these shifts is unsure by about that much, and those from the blank were mostly more negative than the measured ones. This layer's mean shift is negative from the blank and positive from the stack with no layer, so the calculation doesn't show which way it moves a threshold.", "threshold_shift_of_all_cells_V": {"mean": -0.048, "standard_error": 0.059, "cells": 126, "mean_from_the_stack_with_no_layer": 0.223}, "r2SCAN": {"vacuum_step_hafnia_less_silica_eV": -2.05, "slab_gap_eV": 3.227, "highest_filled_state_shares": {"Si": 0.02, "O": 0.96, "Hf": 0.01, "In": 0.01, "Ti": 0.0}, "lowest_empty_state_shares": {"Si": 0.02, "O": 0.25, "Hf": 0.02, "In": 0.04, "Ti": 0.66}, "threshold_shift_V": 0.51, "largest_force_left_eV_per_angstrom": 0.535, "dopants": {"In": {"effective_coordination_number": 4.49, "oxygen_bond_angstrom": 2.114, "share_of_its_oxygens_on_Si": 0.37, "share_of_its_oxygens_on_Hf": 0.53}, "Ti": {"effective_coordination_number": 3.94, "oxygen_bond_angstrom": 1.834, "share_of_its_oxygens_on_Si": 0.56, "share_of_its_oxygens_on_Hf": 0.25}}, "Si_O_Si_bridges": 37, "oxygens_on_one_Si": 22, "O_O_bonds": 0}, "structure_from_the_learned_potentials": {"cell_angstrom": [10.5, 10.5, 30.0], "elements": "Si O Si O O O O Si Si Si O Si Si O O O O O Si O O O Si Si O O Si O O Si Si O Si O O O O O Si O O Si O O O O O Si Si O O O O Si Si O O O O O O Si Si O O O O Si O Si O O O Hf Hf O Hf Hf O Hf Hf O O O O O O O O O Hf Hf Hf O O O O O O O Hf Hf Hf Hf O O O O Hf O O O Hf O O Hf O O O O O Hf O O O O O Hf O O O O Hf O Hf Hf Hf Hf O O O O O Hf In O O O O Ti O Ti In Ti O In O Ti O In O O O O O O", "tags": "1111100100001101100111010101011000010011100001010010110000011100101110112221112112112111112221111212111212121111121222121121221211121111121112211111111111111111111111", "positions_angstrom": [[3.762, 6.468, 9.464], [3.885, 8.672, 20.527], [1.27, 3.768, 10.954], [3.418, 0.917, 13.187], [7.069, 0.697, 9.841], [4.228, 0.771, 6.418], [3.615, 0.023, 8.773], [10.362, 6.494, 10.618], [8.544, 1.323, 6.534], [1.654, 8.799, 7.038], [7.317, 7.693, 6.515], [6.32, 3.353, 6.57], [7.295, 6.582, 15.012], [7.431, 3.227, 10.526], [10.498, 6.438, 8.959], [2.87, 6.317, 12.888], [7.389, 7.056, 13.458], [3.289, 8.769, 6.869], [4.272, 9.977, 7.388], [4.874, 7.497, 8.861], [0.004, 0.089, 13.191], [7.289, 7.835, 16.137], [1.027, 1.058, 6.25], [6.44, 2.23, 9.627], [3.034, 5.487, 8.435], [6.871, 1.782, 12.668], [7.544, 6.204, 7.158], [8.854, 6.756, 11.156], [8.376, 9.32, 8.398], [9.157, 9.863, 13.762], [7.32, 3.274, 12.2], [3.107, 3.1, 7.544], [0.102, 6.146, 7.38], [7.594, 2.522, 5.986], [7.888, 10.376, 6.118], [0.373, 2.573, 11.614], [9.104, 5.886, 6.851], [1.35, 9.315, 8.58], [0.428, 7.868, 15.38], [9.668, 0.127, 10.412], [0.399, 5.106, 11.241], [2.081, 4.222, 8.08], [1.308, 1.248, 7.855], [0.946, 4.78, 7.072], [2.177, 1.953, 5.471], [2.748, 3.764, 11.513], [8.712, 1.345, 8.179], [2.226, 7.562, 12.002], [7.343, 9.203, 7.118], [6.665, 4.953, 6.578], [7.268, 2.409, 17.949], [1.139, 9.95, 5.991], [9.639, 8.74, 14.867], [6.092, 6.869, 9.776], [8.544, 0.18, 9.302], [5.803, 9.532, 7.51], [6.145, 2.661, 8.049], [0.892, 7.412, 6.73], [7.179, 6.339, 8.737], [8.695, 3.693, 13.032], [1.302, 3.621, 9.345], [7.866, 7.677, 12.059], [2.012, 0.276, 8.966], [4.918, 3.121, 5.733], [2.914, 7.276, 10.533], [10.025, 1.533, 5.889], [1.867, 0.589, 10.527], [8.913, 8.266, 20.456], [4.981, 2.224, 10.319], [3.613, 2.255, 6.244], [4.998, 5.685, 10.341], [6.588, 7.769, 11.015], [2.023, 9.549, 22.68], [9.029, 7.877, 23.81], [0.29, 5.441, 22.202], [0.025, 8.8, 20.591], [9.068, 2.535, 21.593], [7.182, 4.299, 18.835], [9.039, 4.451, 22.707], [0.032, 5.949, 18.384], [3.43, 5.604, 18.138], [7.28, 6.632, 23.938], [5.608, 4.805, 17.766], [7.287, 1.036, 21.407], [5.527, 1.485, 23.384], [8.695, 9.765, 19.413], [7.37, 8.365, 20.917], [3.159, 6.116, 16.087], [1.244, 1.494, 18.175], [3.673, 4.253, 14.252], [3.77, 0.15, 23.217], [7.271, 0.149, 23.228], [5.527, 7.886, 23.803], [3.886, 10.058, 17.587], [3.768, 3.5, 21.19], [2.196, 0.969, 15.632], [8.938, 4.796, 18.238], [3.782, 9.072, 24.52], [3.563, 3.665, 17.088], [9.03, 1.481, 23.4], [7.608, 1.612, 16.003], [1.925, 10.255, 17.154], [4.115, 10.451, 19.571], [3.79, 5.444, 22.2], [1.975, 7.176, 18.401], [2.029, 1.485, 23.382], [5.394, 1.643, 19.711], [2.018, 6.978, 22.003], [5.019, 4.18, 15.802], [3.597, 0.997, 21.375], [9.117, 1.757, 19.692], [7.513, 10.43, 17.238], [2.034, 2.608, 21.735], [5.54, 4.458, 22.697], [9.173, 2.818, 15.712], [0.269, 0.147, 23.227], [5.52, 6.978, 21.998], [3.779, 6.63, 23.941], [0.942, 4.157, 15.065], [0.275, 9.067, 24.529], [8.548, 5.556, 15.236], [7.239, 0.792, 19.21], [7.269, 9.07, 24.529], [4.446, 9.4, 14.907], [2.039, 4.455, 22.699], [0.28, 6.626, 23.947], [7.292, 3.508, 20.93], [7.295, 5.442, 22.2], [0.309, 3.525, 21.187], [4.882, 7.271, 18.148], [5.92, 9.623, 19.258], [5.529, 9.55, 22.668], [8.754, 8.764, 17.417], [10.417, 9.857, 17.55], [0.038, 0.292, 19.475], [5.663, 7.646, 20.06], [5.503, 2.513, 21.593], [2.026, 7.881, 23.809], [1.483, 4.648, 18.035], [3.737, 6.005, 20.184], [0.433, 1.039, 21.393], [9.032, 6.974, 22.002], [9.023, 9.545, 22.683], [1.948, 7.94, 20.206], [1.672, 2.921, 16.703], [1.692, 8.88, 15.613], [5.86, 5.92, 15.219], [8.95, 7.426, 18.992], [0.466, 6.142, 20.315], [2.939, 10.067, 14.247], [0.684, 7.622, 11.464], [9.522, 4.144, 14.606], [5.151, 8.508, 16.581], [0.39, 0.802, 11.55], [6.043, 2.574, 15.406], [4.289, 4.811, 12.261], [8.44, 9.13, 12.479], [2.303, 5.51, 14.655], [2.512, 8.912, 12.805], [4.973, 1.402, 12.136], [6.834, 5.842, 20.181], [8.205, 0.316, 14.601], [10.247, 7.298, 16.765], [0.827, 6.696, 14.384], [1.998, 9.933, 19.396], [6.195, 4.349, 12.637]]}, "structure_after_r2SCAN": {"cell_angstrom": [10.5, 10.5, 30.0], "elements": "Si O Si O O O O Si Si Si O Si Si O O O O O Si O O O Si Si O O Si O O Si Si O Si O O O O O Si O O Si O O O O O Si Si O O O O Si Si O O O O O O Si Si O O O O Si O Si O O O Hf Hf O Hf Hf O Hf Hf O O O O O O O O O Hf Hf Hf O O O O O O O Hf Hf Hf Hf O O O O Hf O O O Hf O O Hf O O O O O Hf O O O O O Hf O O O O Hf O Hf Hf Hf Hf O O O O O Hf In O O O O Ti O Ti In Ti O In O Ti O In O O O O O O", "tags": "1111100100001101100111010101011000010011100001010010110000011100101110112221112112112111112221111212111212121111121222121121221211121111121112211111111111111111111111", "positions_angstrom": [[3.7, 6.51, 9.452], [3.175, 8.37, 20.298], [1.293, 3.748, 10.945], [2.829, 1.009, 13.053], [7.045, 0.646, 9.804], [4.228, 0.771, 6.418], [3.615, 0.023, 8.773], [10.265, 6.429, 10.588], [8.544, 1.323, 6.534], [1.654, 8.799, 7.038], [7.317, 7.693, 6.515], [6.32, 3.353, 6.57], [6.696, 6.379, 14.725], [7.208, 3.143, 10.528], [10.498, 6.438, 8.959], [2.545, 6.396, 12.848], [7.074, 6.975, 13.259], [3.289, 8.769, 6.869], [4.272, 9.977, 7.388], [4.815, 7.475, 8.764], [-0.21, 0.04, 13.211], [6.696, 7.566, 15.896], [1.027, 1.058, 6.25], [6.301, 2.121, 9.591], [3.034, 5.487, 8.435], [6.257, 1.683, 12.571], [7.544, 6.204, 7.158], [8.744, 6.573, 11.144], [8.376, 9.32, 8.398], [8.891, 9.814, 13.629], [6.933, 3.087, 12.15], [3.107, 3.1, 7.544], [0.102, 6.146, 7.38], [7.594, 2.522, 5.986], [7.888, 10.376, 6.118], [0.4, 2.583, 11.664], [9.104, 5.886, 6.851], [1.35, 9.315, 8.58], [-0.062, 7.698, 15.185], [9.672, 0.211, 10.433], [0.451, 5.109, 11.238], [2.081, 4.222, 8.08], [1.308, 1.248, 7.855], [0.946, 4.78, 7.072], [2.177, 1.953, 5.471], [2.82, 3.762, 11.462], [8.712, 1.345, 8.179], [2.017, 7.628, 11.886], [7.343, 9.203, 7.118], [6.665, 4.953, 6.578], [6.567, 2.092, 17.702], [1.139, 9.95, 5.991], [9.155, 8.663, 14.807], [6.03, 6.882, 9.692], [8.544, 0.18, 9.302], [5.803, 9.532, 7.51], [6.145, 2.661, 8.049], [0.892, 7.412, 6.73], [7.179, 6.339, 8.737], [8.345, 3.395, 12.96], [1.304, 3.602, 9.343], [7.742, 7.586, 11.934], [2.012, 0.276, 8.966], [4.918, 3.121, 5.733], [2.832, 7.342, 10.488], [10.025, 1.533, 5.889], [1.858, 0.645, 10.512], [8.195, 8.064, 20.096], [4.776, 2.119, 10.082], [3.613, 2.255, 6.244], [4.925, 5.779, 10.383], [6.548, 7.842, 10.853], [1.313, 9.25, 22.428], [8.319, 7.578, 23.558], [-0.42, 5.142, 21.95], [-0.713, 8.58, 20.328], [8.358, 2.246, 21.365], [6.613, 4.013, 18.569], [8.328, 4.152, 22.455], [-0.592, 5.7, 18.143], [2.782, 5.501, 17.875], [6.57, 6.333, 23.686], [5.292, 4.686, 17.327], [6.582, 0.726, 21.155], [4.817, 1.186, 23.132], [7.989, 9.512, 19.068], [6.666, 8.059, 20.585], [2.382, 6.024, 15.882], [0.574, 1.326, 18.012], [3.085, 4.146, 14.103], [3.06, -0.149, 22.965], [6.561, -0.15, 22.976], [4.816, 7.587, 23.551], [3.221, 9.977, 17.428], [3.055, 3.203, 20.958], [1.634, 0.883, 15.514], [8.39, 4.462, 18.042], [3.071, 8.773, 24.268], [3.051, 3.604, 16.9], [8.32, 1.182, 23.148], [6.945, 1.366, 15.728], [1.282, 10.095, 16.95], [3.406, 10.169, 19.404], [3.08, 5.145, 21.948], [1.311, 6.98, 18.235], [1.318, 1.186, 23.13], [4.691, 1.348, 19.501], [1.308, 6.679, 21.751], [4.509, 4.017, 15.557], [2.872, 0.717, 21.149], [8.385, 1.504, 19.453], [6.701, 10.095, 16.887], [1.317, 2.318, 21.49], [4.83, 4.159, 22.445], [8.518, 2.605, 15.676], [-0.442, -0.152, 22.975], [4.81, 6.678, 21.746], [3.069, 6.331, 23.689], [0.352, 4.016, 14.962], [-0.435, 8.768, 24.276], [7.853, 5.287, 15.082], [6.515, 0.516, 18.967], [6.559, 8.771, 24.277], [4.003, 9.537, 14.871], [1.329, 4.156, 22.447], [-0.43, 6.327, 23.695], [6.586, 3.209, 20.705], [6.584, 5.143, 21.948], [-0.406, 3.243, 20.937], [4.224, 7.1, 17.834], [5.211, 9.32, 18.958], [4.818, 9.251, 22.416], [8.177, 8.516, 17.061], [9.773, 9.688, 17.3], [-0.664, 0.099, 19.202], [4.954, 7.32, 19.792], [4.8, 2.239, 21.363], [1.315, 7.582, 23.557], [0.896, 4.438, 17.863], [3.182, 5.696, 19.912], [-0.297, 0.765, 21.156], [8.322, 6.675, 21.75], [8.313, 9.246, 22.431], [1.194, 7.742, 20.016], [1.156, 2.764, 16.557], [1.19, 8.706, 15.458], [5.2, 5.777, 14.67], [8.308, 7.182, 18.662], [-0.235, 5.899, 20.076], [2.522, 10.145, 14.124], [0.503, 7.664, 11.326], [8.954, 3.908, 14.575], [4.797, 8.7, 16.585], [0.41, 0.805, 11.614], [5.399, 2.358, 15.153], [4.139, 5.122, 12.41], [8.375, 9.008, 12.322], [1.688, 5.371, 14.433], [2.235, 8.993, 12.662], [4.281, 1.786, 11.946], [6.167, 5.534, 19.918], [7.824, 0.235, 14.347], [9.714, 7.052, 16.518], [0.241, 6.588, 14.088], [1.302, 9.713, 19.185], [5.872, 4.217, 12.602]]}, "run_times": ["melt and quench of 2 cells with the learned potential PET-MAD, 64 runs (166 atoms): 2,006 to 6,057 s each on 4 vCPUs (AMD EPYC, Intel Xeon).", "r²SCAN relaxation, 127 runs (166 atoms): 87 to 971 s each on 16 vCPUs (AMD EPYC, Intel Xeon).", "HSE06 single point, 4 runs (166 atoms): 554 to 1,938 s each on 16 vCPUs (AMD EPYC, Intel Xeon)."]}